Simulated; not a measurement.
{"film": "Cu", "face": "Cu(111)", "precursor": "Cu(dmap)2", "co_reactants": ["HCHO"], "abbreviations": {"Hdmap": "1-dimethylamino-2-propanol, C5H13NO", "dmap": "1-dimethylamino-2-propoxide, C5H12NO"}, "about": "A calculated cycle of thermal atomic layer deposition (ALD), in growth on one face of the film itself, so it says nothing of nucleation on another material. Its values are calculated, and use a measurement only where they say so. The precursor and the process may never have been tried, and volatility wasn't calculated. * marks an adsorbed species, (g) a gas and (s) a solid. Formulas show which atoms are joined, and no multiple bonds.", "caveat": "In rev-vdW-DF2's tests of this slab with Cl, CO and an adatom, a finer k-mesh than the energies' moved an energy of adsorption by up to 0.02 eV (1.4%), a wider cell (where the site was the same) by 0.03 eV (2.2%), and more held layers by 0.04 eV (3.0%), where the percentages are of those energies' mean size.", "series": ["Thermal ALD on Cu(111) with HCHO, in which the metal's precursor changes", "Thermal ALD on Cu(111) from Cu(dmap)2, in which the co-reactant changes", "Thermal ALD from Cu(dmap)2 and HCHO, in which the film or its face changes"], "conditions": "Cu(dmap)2 at 10 Pa for 2 s, then HCHO at 100 Pa for 10 s, each followed by 5 s in vacuum.", "method": {"slab": "The slab was cut from the crystal at rev-vdW-DF2's lattice (a = 3.608 Å), and is 6.2 Å thick, with its lowest 50% of atoms held.", "dft": "Plane-wave PAW DFT in our DFT code. Each adsorbed fragment and each step was calculated alone on a slab about 11 to 14 Å wide. Learned potentials proposed poses and paths, and rev-vdW-DF2 gave the structures and the adsorbates' harmonic vibrations. r²SCAN+rVV10, optB88-vdW and RPBE are single points on those. optB88-vdW is close kin to rev-vdW-DF2, so their agreement shows little. RPBE has no dispersion, and can leave a molecule unbound on those structures, which acts as a false barrier to its landing, so its kinetics means little for bulky precursors.", "network": "The steps were listed by rule: the loss of each ligand, the scissions of small fragments, chosen transfers of H and of ligands, and the ways to volatile products. A step outside that list may be faster. A metal complex or silane that any of our cycles doses is taken only in the pose in which it lands, even where a step makes it on the face. Some have a form that is lower by 0.2 to about 2 eV, so such a step can be far too slow. A larger ligand breaks down only by the one or two routes that a rough search with the learned potential PET-MAD found easiest, and takes H in one order. That choice matters: for one Ru precursor, adding other cycles' carbon fragments cut the growth 7 to 600 times, and the precursor's own deposition thousands of times.", "rates": "Harmonic transition-state theory, on the adsorbates' own modes less a saddle's lowest, with those under 50 cm⁻¹ raised to that, and ideal gases with their full entropy. There's no tunnelling, and equivalent paths count once. Diffusion and a molecule's landing in its adsorbed state are assumed to have no barrier. An atom joins or leaves a solid, with no barrier, as a bare adatom. On a flat face a lone one usually lies well above the solid, so the last ligand may leave more easily at a real step or island. A metal atom can also do so with one of the face's O, as at a kink, and in a further run with one halogen. Either can give etching, which may or may not be real. Where DFT's layers of a compound film's own elements, or of Al or Zn, gather into islands, atoms also pass straight between those and the solids, which can speed etching as well as growth, though a step's values are a lone adatom's. Other atoms first have to leave theirs.", "simulation": "Our own mean-field rate equations, with 15 sites a nm² and nothing fitted to measurements, ran from the clean face for up to 100 cycles. Residues can go on building up for thousands, so even a growth that isn't marked as still changing may later fall, or stop. By-products never return, one with a metal, Si or B but no C or H leaves no faster than its vapour pressure in that functional allows (where it isn't also a reactant, and the calculated solids and 100 Pa of O2 can make it up; RPBE's is often many powers of ten above the others', and can give false etching), and the face keeps its structure. In a cycle, residues stay on top and block the face, and a solid that their chemical potentials favour is only noted. The precursor was also run by itself, on the steps that all its cycles on this face share, and once more with its metal's carbides, nitrides, oxides and phosphides free to grow and one atomic layer of the film within reach. Any carbon of its own can also become graphite, with no barrier, in a third such run, and in no other. In those three its own O, and its N except on a nitride, are crowded as its other fragments are. No other solid has a surface of its own, so the model can miss the growth of an oxide that ends a real window. The cycles ended sooner only where they repeated exactly, or were very slow to integrate. Any others are marked as still changing if their deposit varied by over 5% plus 0.005 atoms a nm² in the last 30, unless they swing. A swing's mean can depend on the time steps. Bare foreign adatoms that are under 1e-20 a site name no solid, unless the face also holds islands of them, or bare carbon chains.", "crowding": "A fragment's binding weakens as in DFT's layers of it, or of one with the same two or more atoms other than H, and steeply beyond the densest, which a small cell can make too sharp for a large ligand. Any other, and NH3, is raised by the layer's spreading pressure times its van der Waals footprint, and if it's volatile by at most its binding. Any attraction in DFT's layers is left out, unless single atoms gather into islands. A gas with a calculated vapour pressure counts as volatile above 1e-4 Pa, a sharp switch that can itself start or stop the growth. Only this cycle's own layers lend their curves, so another cycle on this face may crowd the same fragment differently. A molecule that may lie on top of the layer takes almost no room, so one that evaporates slowly can pile up past a layer. A metal complex's saddle is raised as its reactants are, and any other by the mean of its two sides. There are no hydrogen bonds between unlike species, so NH3 and H2O are hindered too much. In 5678 of our rev-vdW-DF2 calculations of a fragment or a saddle in a layer of another, made after this rule was chosen, the mean rise was 0.52 eV, and 0.80 eV by this rule, whose mean error was 0.50 eV (77% of the rises' mean size). 40% of those layers were of O, CO, Cl or F, and 75% on pure metals. A full layer can jam, since a step's products need their whole size in it, which can give a false lack of growth. Growth can be very sensitive to those sizes: making one residue 7% smaller cut one cycle's a hundredfold, and giving fragments that differ only in H their own sizes, in place of one, moved some onsets by over 200 K, in several functionals alike. The model also assumes that H crowds only H, that bare metal atoms crowd only each other, that a co-reactant's own O, N, halogen, Si, B, Al or Zn species crowd only each other (but for O beside a halide or oxide precursor), and that all the rest crowd each other. In DFT's layers those groups do crowd each other. The assumption stands in for a real layer's defects and for reactions on top of it, so the groups' amounts can add up to more than a real face holds. One further run has a single group. Where a layer was calculated in two cells, and its lone fragment binds more strongly in the wider one than in the narrower, that gain is left out, as is any smaller repulsion."}, "checks_against_measurements": ["This model missed our pass mark against published processes (70% of each outcome right, and temperatures within 50 K, better than guessing their median and 75% in order). So did an earlier version, whose cases guided its changes. It ran at its own doses, on flat faces, and is fitted to no case, but wasn't built blind to any. Growth counted, self-limited or not, at any temperature that the paper tried, unless one foreign solid stayed favoured. The figures are rev-vdW-DF2's. Its new cases are too few for a pass. Of 6 processes that grew the metal, it grew it in 3, but all of those are just old cases with one more dose. In 6 that grew an oxide or a nitride, it grew no metal, but nothing else either. For 7 precursors, its temperatures of decomposition were a mean 219 K from the published ones (42% of the absolute temperature; +162 K with its sign), or 120 K (23%; +40 K) if their carbon can become graphite, against 85 K for guessing their median. Many of the published ones are only upper bounds, and one is disputed. On the old cases, which are no test of the changes, it grew the metal in 19 of the 24 that did (RPBE in 4, and rev-vdW-DF2 in 2 if every adsorbate crowds every other), and wrongly in 3 of the 11 that didn't. It was off by 78 K (16%; +58 K) in 18 lowest reported temperatures of growth, against 47 K for guessing, and by 267 K (50%; +255 K) in 8 of decomposition, or 126 K (24%; +37 K) with graphite, against 86 K. Temperatures outside 50 to 650 °C count as those ends, and without graphite 9 of the 15 precursors didn't decompose below 650 °C. Most of the processes that grew the metal burn the ligands of Ru, Rh or Ir, and none confirms the model's growth from a chloride, or of a silicide or an aluminide.", "The model also missed our pass mark on published processes for Co, Cu, Ni, Pt, W and four nitrides, with no silicide or aluminide among them. They were listed beforehand, but the model was then changed after runs on closely related cycles, and a few weren't calculated. In rev-vdW-DF2 it grew the metal in 13 of 15 that did (7 if every adsorbate crowds every other, and 4 in RPBE), though two of those were only a Cu precursor's own decomposition. The count stayed at 13 until more of nitrogen's steps were added, which made it 14, but that came after these results had been seen, so the gain is no test. It grew the metal in just 2 of 12 more that had been set aside as poorer tests. It grew a conducting nitride in 2 of 10 that did, and only from 450 °C. Of 28 that gave an oxide, another nitride or nothing, it wrongly grew the conductor in 11 (4 with that crowding), and nothing in 14. With O₂ or O₃ as the only co-reactant, all 12 processes of Co, Cu, Ni and W really gave oxides, but it gave the metal in 7. It was off by a mean 122 K (23% of the absolute temperature; +89 K with its sign) in 11 lowest reported temperatures of growth, most of all on the nitrides, against 79 K for guessing their median. In 11 temperatures of decomposition, many only bounds and none on Cu or Ni, it was off by 264 K (51%; +264 K), or 135 K (26%; +84 K) with graphite, against 66 K. Those figures count as 650 °C the 2 that didn't grow below that, and the 7 that didn't decompose (1 with graphite).", "Against the tabulated enthalpies of 26 whole reactions of 12 precursors (halides, carbonyls and RuO₄), for each molecule of precursor, the mean absolute error was 1.57 eV (47% of the mean size) in rev-vdW-DF2, 1.59 (47%) in r²SCAN+rVV10, 1.94 (57%) in optB88-vdW and 1.76 (52%) in RPBE. Every one was too far uphill in every method, so the methods' spread doesn't show this error. VASP repeated three of them in all but RPBE, and was a further 0.05 to 0.36 eV uphill (2% to 13% of the error). In rev-vdW-DF2, 93 differences between them of over 0.3 eV (5.1 on average) were 15% off, and 95% had the right sign. So rev-vdW-DF2 missed our pass mark (0.5 eV and 15%). For 3 that burn two precursors' ligands, the mean absolute error was 5.53 eV (8.9% of the mean size) in rev-vdW-DF2, 4.46 (7.1%) in r²SCAN+rVV10, 5.67 (9.1%) in optB88-vdW and 4.88 (7.8%) in RPBE. So rev-vdW-DF2 missed our pass mark (the same).", "Against 15 barriers of small molecules on Ru, Rh, Ir and NiAl, derived from measurements (three are those of functionals that match molecular beams, one of them RPBE), the mean absolute error was 0.41 eV (46% of the mean size) in rev-vdW-DF2, 0.50 (55%) in r²SCAN+rVV10, 0.35 (39%) in optB88-vdW and 0.16 (18%) in RPBE. On average rev-vdW-DF2 put the 7 from the gas 0.56 eV (77%) too low, the 5 splittings on the surface 0.29 eV (31%) too low and the 3 recombinations 0.28 eV (22%) too high. In rev-vdW-DF2, 29 differences between them of over 0.2 eV (0.87 on average) were 58% off, and 86% had the right sign. So rev-vdW-DF2 missed our pass mark (0.2 eV and 25%, with differences under 50% off and 85% right in sign). RPBE met it. Trends between faces are barely tested. No measured case had a halogen, a precursor or a large ligand, or was on Mo or a silicide.", "Against 9 binding energies of H, O and small molecules on Ru, Rh and Ir, derived from measurements, the mean absolute error was 0.33 eV (29% of the mean size) in rev-vdW-DF2, 0.49 (43%) in r²SCAN+rVV10, 0.33 (29%) in optB88-vdW and 0.29 (25%) in RPBE. In rev-vdW-DF2, all of them were too strong. RPBE's error is mostly that of NH₃ and two alkanes, which it binds too weakly or not at all. In rev-vdW-DF2, 7 differences between them of over 0.2 eV (0.61 on average) were 25% off, and 100% had the right sign. So rev-vdW-DF2 missed our pass mark (0.2 eV and 25%, with differences under 50% off and 85% right in sign). Trends between faces are barely tested. No measured case had a halogen, a precursor or a large ligand, or was on Mo or a compound."], "this_network": {"fragments": 86, "steps": {"with a saddle": 136, "with no saddle on their lowest proposed path": 1, "with an estimated top": 1}, "layers": 17}, "how_steps_are_given": "Each functional's list is the reaction energy and the barrier (electronic, in eV), and log10 of the rate constant per second at 200, 300 and 400 °C. All are for the bare face, and count from reactants that lie apart, so crowding changes them. A rate is the constant times each reactant's coverage, and a landing's is for one site at its dose's pressure. The bonds and the prefactor are rev-vdW-DF2's, and the prefactor goes with the electronic barrier at 300 °C. The lists of fastest steps rank only scissions, chosen transfers and desorption, and not additions or most other reverse steps, which may be faster.", "cycle": {"simulation": "rev-vdW-DF2's at 50 °C", "outcome": "unlimited growth", "its last cycle's balance for each Cu atom, to two figures, without traces but with side reactions, which an endless supply of gas can make huge": "Cu(dmap)2(g) → Cu(s) + 0.32 Hdmap(g) + 1.7 CH3N(CH3)CH2C(CH3)O(g) + 0.68 H2(g)", "route": "One closed route along that cycle's net flows, for one unit of Cu. Others run beside it, so its net reaction needn't be the balance. On balance this route takes up no HCHO.", "net": {"reaction": "Cu(dmap)2(g) → Cu(s) + Hdmap(g) + CH3N(CH3)CH2C(CH3)O(g)", "electronic energy, and free energy at 200, 300 and 400 °C with each gas at 1 bar, in eV": {"rev-vdW-DF2": [-0.6, -1.71, -1.93, -2.14], "r²SCAN+rVV10": [-0.34, -1.45, -1.67, -1.89], "optB88-vdW": [-0.47, -1.58, -1.8, -2.01], "RPBE": [-1.09, -2.2, -2.42, -2.64]}, "agreement": "The functionals agree on the sign at 300 °C, where they differ by up to 0.75 eV, or 38% of its mean size.", "by_other_methods": {"about": "Enthalpy at 298 K, partly from measurement. The gases and the solid's free atoms are in each method, in Gaussians, with rev-vdW-DF2's vibrations. The atoms condense by their elements' measured enthalpies of sublimation (CRC Handbook, 2000), and a compound forms from its elements in rev-vdW-DF2. It has no spin–orbit coupling, whose lowering of a heavy atom would put deposition further downhill. No rate or simulation uses it. Against the tabulated enthalpies of 12 reductions of gaseous halides and oxides by H₂, the mean absolute error was 0.46 eV (20% of the mean size) in ωB97M-V, 0.55 (23%) in ωB97M(2) and 0.35 (15%) in CCSD(T). So ωB97M-V missed our pass mark (0.5 eV and 15%). On the 26 reactions by which the slabs' methods were checked, the mean absolute error was 0.72 eV (21% of the mean size) in ωB97M-V, 0.85 (25%) in ωB97M(2) and 0.32 (9.4%) in CCSD(T). On the 3 that burn ligands, the mean absolute error was 1.68 eV (2.7% of the mean size) in ωB97M-V, 1.68 (2.7%) in ωB97M(2) and 0.32 (2.1%) in CCSD(T) (on the 1 that gave a value). No scored case had Rh or Ir.", "enthalpy_at_25_°C_eV": {"ωB97M-V": -0.47, "ωB97M(2)": -0.42}}}, "doses": [{"dose": "Cu(dmap)2", "sum": "Cu(dmap)2(g) → Cu(s) + Hdmap(g) + CH3N(CH3)CH2C(CH3)O(g)", "steps": [{"step": "Cu(dmap)2(g) → Cu(dmap)2*", "rev-vdW-DF2": [-2.25, 0.0, 3.7, 3.7, 3.6], "r²SCAN+rVV10": [-2.65, 0.0, 3.7, 3.7, 3.6], "optB88-vdW": [-2.51, 0.0, 3.7, 3.7, 3.6], "RPBE": [0.02, 0.02, -2.1, -1.9, -1.8]}, {"step": "Cu(dmap)2* → Cu(CH3N(CH3)CH2C(CH3)O)(dmap)* + H*", "rev-vdW-DF2": [0.14, 0.81, 6.4, 7.6, 8.5], "r²SCAN+rVV10": [0.08, 0.78, 6.6, 7.8, 8.7], "optB88-vdW": [0.21, 0.86, 5.8, 7.1, 8.1], "RPBE": [-0.06, 0.95, 4.8, 6.4, 7.4], "bonds_at_the_saddle": "C–H 1.72 Å", "log10_prefactor": 14.7}, {"step": "Cu(CH3N(CH3)CH2C(CH3)O)(dmap)* → Cu(dmap)* + CH3N(CH3)CH2C(CH3)O*", "note": "Its lowest proposed path had no saddle. Any further barrier is the height of a pose on that path over the lowest one.", "rev-vdW-DF2": [0.1, 0.14, 11.6, 11.9, 12.1], "r²SCAN+rVV10": [0.0, 0.1, 12.1, 12.5, 12.7], "optB88-vdW": [0.13, 0.13, 11.3, 11.6, 11.9], "RPBE": [0.32, 0.37, 9.3, 10.0, 10.5], "log10_prefactor": 13.2}, {"step": "CH3N(CH3)CH2C(CH3)O* → CH3N(CH3)CH2C(CH3)O(g)", "rev-vdW-DF2": [0.86, 0.86, 9.5, 10.9, 11.9], "r²SCAN+rVV10": [1.2, 1.2, 5.9, 8.0, 9.4], "optB88-vdW": [1.0, 1.0, 8.0, 9.7, 10.9], "RPBE": [-0.52, 0.0, 13.0, 13.1, 13.1], "log10_prefactor": 18.5}, {"step": "Cu(dmap)2* + H* → Cu(dmap)* + Hdmap*", "note": "Its top is the highest of several saddles.", "rev-vdW-DF2": [-0.18, 0.75, 6.0, 7.3, 8.2], "r²SCAN+rVV10": [-0.1, 0.9, 4.3, 5.9, 7.1], "optB88-vdW": [-0.13, 0.77, 5.6, 7.0, 8.0], "RPBE": [-0.28, 0.86, 4.8, 6.3, 7.4], "bonds_at_the_saddle": "Cu–O 1.95 Å, O–H 1.49 Å", "log10_prefactor": 13.8}, {"step": "Cu(dmap)* → Cu* + dmap*", "rev-vdW-DF2": [0.28, 0.6, 7.0, 8.0, 8.8], "r²SCAN+rVV10": [0.29, 0.63, 6.6, 7.7, 8.5], "optB88-vdW": [0.26, 0.57, 7.2, 8.2, 8.9], "RPBE": [0.52, 0.63, 6.7, 7.8, 8.5], "bonds_at_the_saddle": "Cu–N 3.01 Å", "log10_prefactor": 13.3}, {"step": "Cu(dmap)* + dmap* → Cu(dmap)2*", "rev-vdW-DF2": [0.47, 0.73, 5.4, 6.7, 7.6], "r²SCAN+rVV10": [0.74, 0.88, 3.7, 5.3, 6.5], "optB88-vdW": [0.4, 0.66, 6.1, 7.3, 8.1], "RPBE": [0.17, 0.76, 5.1, 6.4, 7.4], "bonds_at_the_saddle": "Cu–O 2.57 Å", "log10_prefactor": 13.1}, {"step": "Hdmap* → Hdmap(g)", "rev-vdW-DF2": [0.78, 0.78, 9.6, 10.9, 11.8], "r²SCAN+rVV10": [1.07, 1.07, 6.5, 8.4, 9.6], "optB88-vdW": [0.94, 0.94, 8.0, 9.5, 10.6], "RPBE": [-0.55, 0.0, 13.0, 13.1, 13.1], "log10_prefactor": 17.8}, {"step": "Cu* → Cu(s)", "reaction_energy_eV": {"rev-vdW-DF2": -0.81, "r²SCAN+rVV10": -0.97, "optB88-vdW": -0.76, "RPBE": -0.7}}]}]}, "competing_reactions": {"fastest_steps_of_each_reactant_and_ligand": {"Cu(dmap)2*": [{"step": "Cu(dmap)2* → Cu(dmap)* + dmap*", "rev-vdW-DF2": [-0.47, 0.26, 9.4, 9.9, 10.2], "r²SCAN+rVV10": [-0.74, 0.14, 10.6, 10.9, 11.1], "optB88-vdW": [-0.4, 0.27, 9.3, 9.8, 10.2], "RPBE": [-0.17, 0.59, 5.8, 6.9, 7.7], "bonds_at_the_saddle": "Cu–O 2.57 Å", "log10_prefactor": 12.1}, {"step": "Cu(dmap)2* → Cu(CH3N(CH3)CH2C(CH3)O)(dmap)* + H*", "values": "as above"}, {"step": "Cu(dmap)2* + H* → Cu(dmap)* + Hdmap*", "values": "as above"}, {"step": "Cu(dmap)2* → Cu(dmap)2(g)", "rev-vdW-DF2": [2.25, 2.25, -5.4, -1.3, 1.5], "r²SCAN+rVV10": [2.65, 2.65, -9.7, -4.8, -1.5], "optB88-vdW": [2.51, 2.51, -8.2, -3.6, -0.4], "RPBE": [-0.02, 0.0, 13.0, 13.1, 13.1], "log10_prefactor": 18.4}], "HCHO*": [{"step": "HCHO* → HCHO(g)", "rev-vdW-DF2": [0.29, 0.29, 13.0, 13.1, 13.1], "r²SCAN+rVV10": [0.6, 0.6, 10.8, 11.7, 12.4], "optB88-vdW": [0.3, 0.3, 13.0, 13.1, 13.1], "RPBE": [-0.42, 0.0, 13.0, 13.1, 13.1], "log10_prefactor": 15.7}, {"step": "HCHO* → HCO* + H*", "rev-vdW-DF2": [0.26, 0.75, 6.8, 7.9, 8.7], "r²SCAN+rVV10": [0.2, 0.76, 6.7, 7.8, 8.7], "optB88-vdW": [0.29, 0.81, 6.1, 7.4, 8.3], "RPBE": [0.2, 0.72, 7.1, 8.2, 9.0], "bonds_at_the_saddle": "C–H 1.57 Å", "log10_prefactor": 14.5}, {"step": "HCHO* → CH2* + O*", "rev-vdW-DF2": [0.45, 1.27, -0.3, 1.9, 3.5], "r²SCAN+rVV10": [0.2, 1.19, 0.5, 2.6, 4.1], "optB88-vdW": [0.48, 1.29, -0.5, 1.8, 3.4], "RPBE": [0.58, 1.37, -1.4, 1.0, 2.7], "bonds_at_the_saddle": "C–O 2.01 Å", "log10_prefactor": 13.1}], "dmap*": [{"step": "dmap* → CH3N(CH3)CH2C(CH3)O* + H*", "rev-vdW-DF2": [0.72, 1.18, 2.8, 4.7, 6.1], "r²SCAN+rVV10": [0.82, 1.28, 1.8, 3.8, 5.3], "optB88-vdW": [0.74, 1.22, 2.4, 4.4, 5.8], "RPBE": [0.42, 1.1, 3.7, 5.4, 6.7], "bonds_at_the_saddle": "C–H 1.68 Å", "log10_prefactor": 15.1}]}, "the_precursor_alone": {"about": "One dose and purge of the precursor on the clean face at 400 °C, in rev-vdW-DF2's simulation.", "gases_given_off_less_taken_up_per_nm2": {"CH3N(CH3)CH2C(CH3)O(g)": 250000, "Cu(dmap)2(g)": -120000, "H2(g)": 120000, "Hdmap(g)": 360}, "left_on_each_nm2": {}, "one_of_its_routes": "Cu(dmap)2(g) → Cu(s) + 2 CH3N(CH3)CH2C(CH3)O(g) + H2(g)", "steps": [{"step": "Cu(dmap)2(g) → Cu(dmap)2*", "values": "as above"}, {"step": "Cu(dmap)2* → Cu(dmap)* + dmap*", "values": "as above"}, {"step": "Cu(dmap)* → Cu* + dmap*", "values": "as above"}, {"step": "dmap* → CH3N(CH3)CH2C(CH3)O* + H*", "times": "2", "values": "as above"}, {"step": "CH3N(CH3)CH2C(CH3)O* → CH3N(CH3)CH2C(CH3)O(g)", "times": "2", "values": "as above"}, {"step": "2 H* → H2*", "rev-vdW-DF2": [0.37, 0.91, 4.5, 6.2, 7.4], "r²SCAN+rVV10": [0.67, 1.01, 3.6, 5.4, 6.7], "optB88-vdW": [0.27, 0.94, 4.3, 6.0, 7.2], "RPBE": [0.19, 0.94, 4.3, 6.0, 7.2], "bonds_at_the_saddle": "H–H 1.00 Å", "log10_prefactor": 14.2}, {"step": "H2* → H2(g)", "rev-vdW-DF2": [0.04, 0.04, 11.2, 11.1, 11.0], "r²SCAN+rVV10": [0.05, 0.05, 11.1, 11.1, 11.0], "optB88-vdW": [0.05, 0.05, 11.1, 11.0, 11.0], "RPBE": [-0.02, 0.0, 11.9, 11.6, 11.5], "log10_prefactor": 11.4}, {"step": "Cu* → Cu(s)", "values": "as above"}]}, "by_thermodynamics": {"about": "Each reactant's most favourable overall reaction by itself or with the film, whatever its rate, among the calculated solids and this network's gases, by rev-vdW-DF2's free energy at 300 °C.", "Cu(dmap)2": {"reaction": "Cu(dmap)2(g) → Cu(s) + 3 C(s) + CO2(g) + N2(g) + 6 CH4(g)", "electronic energy, and free energy at 200, 300 and 400 °C with each gas at 1 bar, in eV": {"rev-vdW-DF2": [-3.91, -9.41, -10.43, -11.43], "r²SCAN+rVV10": [-3.74, -9.24, -10.25, -11.26], "optB88-vdW": [-3.98, -9.49, -10.5, -11.51], "RPBE": [-5.63, -11.13, -12.14, -13.15]}, "agreement": "The functionals agree on the sign at 300 °C, where they differ by up to 1.89 eV, or 17% of its mean size."}, "HCHO": {"reaction": "HCHO(g) → 1/2 CO2(g) + 1/2 CH4(g)", "electronic energy, and free energy at 200, 300 and 400 °C with each gas at 1 bar, in eV": {"rev-vdW-DF2": [-1.35, -1.21, -1.19, -1.17], "r²SCAN+rVV10": [-1.45, -1.31, -1.29, -1.28], "optB88-vdW": [-1.33, -1.19, -1.17, -1.15], "RPBE": [-1.36, -1.22, -1.21, -1.19]}, "agreement": "The functionals agree on the sign at 300 °C, where they differ by up to 0.12 eV, or 10% of its mean size."}}, "decomposition_in_the_gas": {"method": "Single points in Gaussian bases in our DFT code, on PBE0-D3(BJ) structures, for the single steps that a search with the learned potential OrbMol-v2 found likeliest. Saddles have transition-state theory's rates, and bonds that break without one a ceiling, from rejoining at every collision. The rates are for 10 Pa of the vapour in 100 Pa of N2, and are forward ones alone, so less is lost where the products rejoin. Surfaces, chains and routes of several steps aren't counted, and can be far faster. Against 5 measured rates of silanes' and aluminium alkyls' eliminations at high pressure, the rates were off by a mean factor of 18.1 in ωB97M-V, 19.8 in PBE0-D3(BJ) and 86.0 in r²SCAN-D4. As free-energy barriers, in ωB97M-V, 8 differences between them of over 0.2 eV (0.68 on average) were 29% off, and 100% had the right sign. So ωB97M-V missed our pass mark (tenfold, with differences under 50% off and 85% right in sign). No transition metal's rate was checked, nor the slowing at low pressure. These rates aren't in the simulation.", "Cu(dmap)2": {"fastest_at_400_°C": "Cu(dmap)2 → CuH(dmap) + CH3N(CH3)CH2C(CH3)O", "log10 of the calculated channels' forward rate per second at 200, 300 and 400 °C": {"ωB97M-V": [-3.4, -0.4, 1.7], "PBE0-D3(BJ)": [-2.5, 0.4, 2.4], "r²SCAN-D4": [-1.3, 1.3, 3.2], "ωB97M(2)": [-3.2, -0.2, 1.9]}}, "HCHO": {"fastest_at_400_°C": "HCHO → CO + H2", "log10 of the calculated channels' forward rate per second at 200, 300 and 400 °C": {"ωB97M-V": [-27.2, -20.6, -16.0], "PBE0-D3(BJ)": [-26.6, -20.1, -15.5], "r²SCAN-D4": [-25.1, -18.9, -14.5], "ωB97M(2)": [-28.1, -21.3, -16.5], "CCSD(T)": [-27.1, -20.5, -15.9]}}}}, "simulated_growth": {"about": "Simulated every 25 °C. Growth is the metal's atoms a nm² in the last cycle, and counts from 0.15. It's unlimited, as in chemical vapour deposition, if it's over 30 or if a dose of the precursor by itself still deposits over a quarter as much after 200 to 1,900 s of it, on the shared steps, which lack any traps or routes that this cycle's add. That deposit may then still be changing, by tenfold or more. What one reactant deposits otherwise is named at about that share, and etching is a net loss of the metal. Such rates assume an endless supply of gas. Self-limited growth needn't be saturated, since the cycle may clear the residues that stop a reactant by itself. A window is where growth is self-limited, the metal's share of the deposit is within 9 at.% of the film's, the precursor doesn't go on depositing with its residues, and no foreign solid is named. One is named only if it's favoured at the end of every dose (in unlimited growth, of the precursor's), among the elements and the incomplete set of compounds, nearly all binary, that were calculated. The face also has to hold over one atom a nm² of each of its foreign elements, even if only in whole ligands, so a solid may be favoured within a window too. Of several, the one that gains most for each of its atoms is named, though another may be more stable. All four functionals put every checked deposition from a halide, a carbonyl or RuO4 too far uphill, by about half of its enthalpy's mean size, so a lack of growth, or etching, may be false even where they agree.", "doubt": "Published ALD with this precursor runs at 80 to 175 °C, so any deposition by itself there, and the unlimited growth that follows from it, are probably false. As the precursor lands, a ligand already lets go of much of its hold on the metal, so its binding includes that, and its first barriers aren't those of the whole molecule. Whether a search finds such a form is partly chance, and can make similar precursors' binding differ by over 2 eV. The precursor's carbon has no sink in the model's main runs, so any that stays shuts the face, and limits the growth by assumption. A lack of deposition by the precursor alone, or a window's upper end, is therefore no sign that it's stable. In the other limit, if its carbon can also become graphite with no barrier, which may be too easy, the precursor alone first goes on depositing at 50 °C in rev-vdW-DF2. Only bare C atoms and chains become graphite, so any other fragments can jam the face, and delay that by over 100 K.", "rev-vdW-DF2": {"outcomes": {"50 to 650 °C": "unlimited growth"}, "°C": [100, 150, 200, 250, 300, 350, 400], "Cu in a cycle": [960, 2500, 14000, 65000, 130000, 130000, 120000], "Cu from the precursor alone, with no sink for its carbon": [1000, 2500, 14000, 65000, 130000, 130000, 120000], "Cu from the precursor alone, if its residues can form solids, and its carbon graphite, with no barrier": [1000, 2500, 14000, 65000, 130000, 130000, 120000], "C left in broken ligands by its first dose": [0, 0, 0, 0, 0, 0, 0]}, "r²SCAN+rVV10": {"outcomes": {"50 to 325 °C": "unlimited growth", "350 to 625 °C": "unlimited growth, with solid C favoured", "650 °C": "unlimited growth"}, "°C": [100, 150, 200, 250, 300, 350, 400], "Cu in a cycle": [52, 740, 5400, 22000, 82000, 130000, 120000], "Cu from the precursor alone, with no sink for its carbon": [330, 760, 5400, 22000, 82000, 130000, 120000], "Cu from the precursor alone, if its residues can form solids, and its carbon graphite, with no barrier": [330, 760, 5400, 22000, 82000, 130000, 120000], "still_changing_in_the_last_cycle": "50 °C", "C left in broken ligands by its first dose": [0, 0.13, 0.042, 0.024, 0.014, 0.0089, 0.43]}, "optB88-vdW": {"outcomes": {"50 to 650 °C": "unlimited growth"}, "°C": [100, 150, 200, 250, 300, 350, 400], "Cu in a cycle": [60, 910, 8300, 38000, 120000, 130000, 120000], "Cu from the precursor alone, with no sink for its carbon": [88, 910, 8300, 38000, 120000, 130000, 120000], "Cu from the precursor alone, if its residues can form solids, and its carbon graphite, with no barrier": [88, 910, 8300, 38000, 120000, 130000, 120000], "C left in broken ligands by its first dose": [0, 0, 0, 0, 0, 0, 0]}, "RPBE": {"outcomes": {"50 to 650 °C": "no growth of Cu"}, "°C": [100, 150, 200, 250, 300, 350, 400], "Cu in a cycle": [0, 0, 0, 0, 0, 0, 0], "Cu from the precursor alone, with no sink for its carbon": [0, 0, 0, 0, 0, 0, 0], "Cu from the precursor alone, if its residues can form solids, and its carbon graphite, with no barrier": [0, 0, 0, 0, 0, 0, 0], "C left in broken ligands by its first dose": [0, 0, 0, 0, 0, 0, 0], "at_400_°C_where_the_cycles_give_no_growth": {"left_on_each_nm2": {}, "most_limiting_step": "Cu(dmap)2* → Cu(dmap)* + dmap*, in the dose and purge of Cu(dmap)2. Its barrier on the bare face is 0.59 eV. Made ten times faster both ways, it raises the growth a few cycles later from 2.9e-06 to 2.1e-05, the most of 12 tried that pile up no residue. Over the last 20 of 200 more cycles the mean growth is 2.1e-05 with that haste, and 2.9e-06 without."}}, "rev-vdW-DF2, if every adsorbate crowds every other": {"50 to 650 °C": "unlimited growth"}}, "one_simulated_cycle": {"about": "Cycle 100 of rev-vdW-DF2's simulation at 50 °C, on each nm². Only the largest amounts are given.", "doses": [{"dose": "Cu(dmap)2", "gases_given_off_less_taken_up": {"CH3N(CH3)CH2C(CH3)O(g)": 2200, "Cu(dmap)2(g)": -1300, "H2(g)": 900, "Hdmap(g)": 420, "CH3OH(g)": 0.0063}, "left_after_its_purge": {"dmap*": 1.8, "H*": 0.87, "CH3O*": 0.68}}, {"dose": "HCHO", "gases_given_off_less_taken_up": {"H2(g)": 0.39, "CH3N(CH3)CH2C(CH3)O(g)": 0.23, "HCHO(g)": -0.0097}, "left_after_its_purge": {"dmap*": 1.6, "CH3O*": 0.69, "H*": 0.31}}]}, "simulated_window_up_to_400_°C": {"rev-vdW-DF2": "none", "r²SCAN+rVV10": "none", "optB88-vdW": "none", "RPBE": "none", "agreement": "No functional has one.", "rev-vdW-DF2, if every adsorbate crowds every other": "none"}}